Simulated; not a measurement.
{"formula": "CaY2Cu3", "space_group": "P4/mmm", "property": "electric field gradients and quadrupole couplings", "method": {"name": "r²SCAN", "program": "dft", "known_error": "In our tests on 74 crystals, 83 quadrupole couplings of various elements lay typically 10% from the measured ones, and within 25% four times in five, though small ones can be far off."}, "notes": ["The gradients are for atoms at rest. Vzz is the tensor's principal value of largest size. A coupling is the size of eQVzz/h, for the isotope's tabulated quadrupole moment Q (Stone, IAEA, INDC(NDS)-0833, 2021). A site's number counts its element's sites in the structure's order."], "caution": "Some of these results are doubtful; see the notes after them.", "structure": {"cell": {"a": 3.485, "c": 10.494}, "sites": [["Ca", "1a", 0, 0, 0], ["Y", "2g", 0, 0, 0.335], ["Cu", "1d", 0.5, 0.5, 0.5], ["Cu", "2h", 0.5, 0.5, 0.186]], "relaxed_in": "r²SCAN", "starting_structure": "a calculated one from the Alexandria database"}, "values": {"sites": {"Ca": {"Vzz_1e21_V_per_m2": -1.0, "asymmetry": 0.0, "isotope": "43Ca", "quadrupole_coupling_size_MHz": 0.985, "highest_NQR_line_MHz": 0.211}, "Y": {"Vzz_1e21_V_per_m2": 0.7, "asymmetry": 0.0}, "Cu1": {"Vzz_1e21_V_per_m2": -1.23, "asymmetry": 0.0, "Vzz_axis": "along c (towards a neighbouring Cu)", "isotope": "63Cu", "quadrupole_coupling_size_MHz": 6.57, "highest_NQR_line_MHz": 3.28}, "Cu2": {"Vzz_1e21_V_per_m2": -0.23, "asymmetry": 0.0, "Vzz_axis": "along c", "isotope": "63Cu", "quadrupole_coupling_size_MHz": 1.21, "highest_NQR_line_MHz": 0.604}}}, "ground_state": {"method": "r²SCAN", "program": "dft", "energy_above_hull_meV_per_atom": 51, "magnetic_order": "none"}, "notes_on_the_results": {"notes": ["At Cu2, a coarser mesh of k-points changes the gradient by 19%.", "By Löwdin's projections, Cu1's d orbitals hold 9.70 electrons, and dxy + dx²−y² − (dxz + dyz)/2 − dz² is 0.00, with z along the axis of Vzz; Cu2's d orbitals hold 9.73 electrons, and dxy + dx²−y² − (dxz + dyz)/2 − dz² is −0.01, with z along the axis of Vzz. These counts move charge from anions to cations, so they compare only between sites with like neighbours, and to about 0.03 electron. A positive imbalance makes Vzz more positive, but uneven p orbitals, which aren't counted, often outweigh it.", "At Ca and Y, a coarser mesh of k-points may change the gradient by up to a quarter, or by 0.04 × 10²¹ V/m² where it is small."]}, "run_times": {"this_property": ["r²SCAN single point with electric field gradients (6 atoms, 3,240 k-points): 16 s on 16 vCPUs (AMD EPYC).", "r²SCAN single point with electric field gradients (6 atoms, 1,452 k-points): 20 s on 4 vCPUs (AMD EPYC).", "r²SCAN single point (6 atoms, 726 k-points): 20 s on 4 vCPUs (AMD EPYC).", "Together these used 6.9 vCPU-minutes."]}}